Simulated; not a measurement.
{"formula": "Np2NCl3", "space_group": "C2/m", "property": "band gap", "method": {"name": "HSE06, without phonons or spin–orbit coupling", "program": "dft", "known_error": "We have no test on such magnets, and in our tests on four magnetic dioxides of actinides HSE06 missed the measured gap by 0.3 eV on average."}, "notes": ["Whether the gap is direct is judged in the zone of the magnetic cell, which is twice as large as the crystal's primitive cell and folds its bands.", "HSE06 with spin–orbit coupling isn't set up here for magnets.", "Spin–orbit coupling, which is left out, splits a partly filled f shell, and may change this gap markedly.", "The remaining notes are on the crystal's structure and ground state.", "A partly filled 5f shell has several states in r²SCAN, and a calculation can end in one that is up to 0.1 eV per atom above the lowest, with another gap and another ranking of the magnetic orders.", "The ground state's moments on neptunium are the spins alone, without the orbital moments that spin–orbit coupling brings. The real moments on neptunium, and their order, may be quite different, or they may vanish.", "r²SCAN puts the filled 5f levels of neptunium too high and the empty ones too low, so the real gap may be much wider than r²SCAN's, as it was by 1.5 to 2 eV in our tests of three dioxides.", "r²SCAN can choose the wrong magnetic order, or give one to a crystal that really has none."], "caution": "The crystal's structure or ground state is in some doubt; see the notes after the results.", "values": {"band_gap_eV": 1.64, "gap_type": "indirect", "least_direct_gap_eV": 1.69, "band_gap_with_spin_orbit_eV": null}, "structure": {"cell": {"a": 15.953, "b": 4.021, "c": 10.53, "beta": 118.12}, "sites": [["Np", "4i", 0.0894, 0, 0.4517], ["Np", "4i", 0.3671, 0, 0.2078], ["N", "4i", 0.0727, 0, 0.6551], ["Cl", "4i", 0.1645, 0, 0.017], ["Cl", "4i", 0.2744, 0, 0.3862], ["Cl", "4i", 0.4461, 0, 0.7581]], "relaxed_in": "r²SCAN", "starting_structure": "a calculated one from the Alexandria database"}, "ground_state": {"method": "r²SCAN", "program": "dft", "energy_above_hull_meV_per_atom": 0, "band_gap_eV": 0.74, "band_gap_with_spin_orbit_eV": 0.61, "magnetic_order": "antiferromagnetic"}, "notes_on_the_results": {"notes": ["The remaining notes are on the crystal's structure and ground state.", "In its magnetic order, a distortion strains the crystal by up to 0.7% and shifts atoms by up to 0.04 Å, which is averaged out in the structure that is given."]}, "run_times": {"this_property": ["HSE06 single point with band energies, 2 runs (24 atoms, 12 k-points, bands at 4 k-points, spin-polarised): 25 to 40 min each on 32 vCPUs (Intel Xeon).", "PBEsol+U single point, 2 runs (24 atoms, 8 k-points, spin-polarised): 68 s to 7.9 min each on 4 vCPUs (Intel Xeon).", "PBEsol+U search for the lowest filling of the orbitals (24 atoms, 8 k-points, spin-polarised, light settings): 9.6 min on 4 vCPUs (Intel Xeon).", "Together these used 36 vCPU-hours."]}}